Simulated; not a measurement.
{"formula": "Sc3Mg2Pt3", "space_group": "P6_3/mcm", "property": "electric field gradients and quadrupole couplings", "method": {"name": "r²SCAN", "program": "dft", "known_error": "These runs use's own PAW data, which differ from the ground state's."}, "notes": ["The gradients are for atoms at rest. Vzz is the tensor's principal value of largest size. A coupling is the size of eQVzz/h, for the isotope's tabulated quadrupole moment Q (Stone, IAEA, INDC(NDS)-0833, 2021).", "Spin–orbit coupling is left out, which can move the gradients at and beside Pt. In our tests it moved some heavy elements' by next to nothing, and Bi's in Bi₂Se₃ by over half.", "We haven't compared a gradient at Pt with measurement, so the known error doesn't cover it."], "caution": "Some of these results are doubtful; see the notes after them.", "values": {"sites": {"Sc": {"Vzz_1e21_V_per_m2": 2.57, "asymmetry": 0.76, "isotope": "45Sc", "quadrupole_coupling_size_MHz": 13.7, "highest_NQR_line_MHz": 2.75}, "Mg": {"Vzz_1e21_V_per_m2": 0.08, "asymmetry": 0.0, "isotope": "25Mg", "quadrupole_coupling_size_MHz": 0.362, "highest_NQR_line_MHz": 0.109}, "Pt": {"Vzz_1e21_V_per_m2": 3.53, "asymmetry": 0.11, "Vzz_axis": "at right angles to c (towards a neighbouring Sc)"}}}, "structure": {"cell": {"a": 7.992, "c": 5.47}, "sites": [["Sc", "6g", 0.2694, 0, 0.25], ["Mg", "4d", "1/3", "2/3", 0], ["Pt", "6g", 0.6173, 0, 0.25]], "relaxed_in": "r²SCAN", "starting_structure": "a calculated one from the Alexandria database"}, "ground_state": {"method": "r²SCAN", "program": "dft", "energy_above_hull_meV_per_atom": 0, "magnetic_order": "none"}, "notes_on_the_results": {"notes": ["Among the atoms of Pt, Vzz lies along 3 different directions.", "By Löwdin's projections in the DFT code, Pt's d orbitals hold 9.19 electrons, and dxy + dx²−y² − (dxz + dyz)/2 − dz² is +0.07, with z along the axis of Vzz. These counts move charge from anions to cations, so they compare only between sites with like neighbours, and to about 0.03 electron. A positive imbalance makes Vzz more positive, but uneven p orbitals, which aren't counted, often outweigh it.", "The gradient at Pt is what is left of large parts that cancel.", "At Sc and Mg, a coarser mesh of k-points may change the gradient by up to a quarter, or by 0.04 × 10²¹ V/m² where it is small."]}, "run_times": {"this_property": ["r²SCAN single point with electric field gradients (16 atoms, 768 k-points): 98 s on 4 vCPUs (Intel Xeon).", "r²SCAN single point with electric field gradients on a coarser k-mesh as a check (16 atoms, 441 k-points): 30 s on 4 vCPUs (Intel Xeon).", "r²SCAN single point (16 atoms, 441 k-points): 46 s on 4 vCPUs (AMD EPYC).", "Together these used 12 vCPU-minutes."]}}